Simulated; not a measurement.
{"formula": "Si3N4", "space_group": "Fd-3m", "property": "electronic permittivity and Born charges", "method": {"name": "HSE06 perturbation theory, with the ions held, on the structure from r²SCAN", "program": "dft", "known_error": "In our tests of HSE06 on 19 crystals without moments, the electronic permittivity was typically 2% from the measured one, and at worst 35% too low."}, "notes": ["The indices and the reflectance, at normal incidence, hold well below the gap and above the vibrations, and the polarisability is by Clausius and Mossotti's relation.", "Tensors have x along a and y in the plane of a and b, and a Born tensor is that of the atom at its site's listed position, with a row for each direction of the field. An element's sites are numbered in the structure's order.", "The structure's stability wasn't tested in HSE06.", "The remaining notes are on the crystal's structure and ground state.", "The gap in r²SCAN is typically 20 to 30% too narrow, by our tests."], "values": {"electronic_permittivity": 4.85, "refractive_index": 2.2, "principal_refractive_indices": [2.202, 2.202, 2.202], "birefringence": 0.0, "reflectance_below_the_gap": 0.141, "electronic_polarisability_Å3_per_formula_unit": 7.75, "electronic_permittivity_tensor": [[4.85, 0, 0], [0, 4.85, 0], [0, 0, 4.85]], "born_charges_e": [{"site": "Si1", "mean": 3.58}, {"site": "Si2", "mean": 3.69, "tensor": [[3.69, 0.16, 0.16], [0.16, 3.69, 0.16], [0.16, 0.16, 3.69]]}, {"site": "N", "mean": -2.74, "tensor": [[-2.74, -0.22, -0.22], [-0.22, -2.74, -0.22], [-0.22, -0.22, -2.74]]}]}, "measured": ["Measured on Si3N4 (P63/m): electronic permittivity 4.", "Measured on Si3N4 (amorphous): electronic permittivity 3.8.", "Measured on Si3N4 (amorphous): refractive index 2.05 (infrared)."], "structure": {"origin_choice": 2, "cell": {"a": 7.73}, "sites": [["Si", "8a", 0.125, 0.125, 0.125], ["Si", "16d", 0.5, 0.5, 0.5], ["N", "32e", 0.2574, 0.2574, 0.2574]], "relaxed_in": "r²SCAN", "starting_structure": "a calculated one from the Open Quantum Materials Database"}, "ground_state": {"method": "r²SCAN", "program": "dft", "energy_above_hull_meV_per_atom": 161, "magnetic_order": "none"}, "notes_on_the_results": {"notes": ["The remaining notes are on the crystal's structure and ground state.", "The crystal lies 161 meV per atom above another structure of this formula, a measured one (COD 2102550) in space group P6_3/m."]}, "run_times": {"this_property": ["HSE06 single point (14 atoms, 3×3×3 k-mesh): 7 s on 16 vCPUs (AMD EPYC).", "HSE06 DFPT permittivity and Born charges with their ground state (14 atoms, 3×3×3 k-mesh, 4×4×4 k-mesh for the field's response in a reduced basis, 8×8×8 k-mesh for the sum of the electric susceptibility, 3×3×3 k-mesh for the exact exchange in that response): 1.9 min on 16 vCPUs (AMD EPYC).", "Together these used 33 vCPU-minutes."]}}